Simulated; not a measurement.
{"formula": "CaMgAu", "space_group": "P4/nmm", "property": "orbital make-up of the electronic states", "method": {"name": "r²SCAN, with Löwdin's projections of the states", "program": "our DFT code", "known_error": "In our tests on 61 crystals, our DFT code and VASP agreed within 0.05 eV on a centre and 1 point on a share nine times in ten, but another choice of orbitals often changes a share by 10 to 60% of itself, and typically moves a centre by 0.1 eV, or by 0.3 for an early metal's d and 0.7 for a metal's p."}, "notes": ["Our DFT code projects the states on free atoms' orbitals, made orthogonal by Löwdin's method, and our own script averages over energy, so counts and shares are approximate.", "A shell's centre is the mean energy of the middle 80% of its filled states, over all its element's atoms, and its marks are the means around their 10% and 90% points. Its count includes its share of the bonds, so a formally empty shell has one too.", "Energies are from the Fermi level, and states are counted down to −12 eV. A shell may have gaps between its marks, so its centre is a mean and needn't be a level. Weight in a distant band can pull a mark far out, and the centre too.", "Densities of states are of both spins, and are converged to about 5%, except beside narrow peaks and in dips. Those at the Fermi level are averaged over about 0.1 eV, so beside a steep edge they take in its tail.", "The empty d shell of Ca is projected on for the shares, and not for the counts.", "The d shell of Ca is wide enough to take in part of the neighbours' states, so its weight at the Fermi level can be too high.", "These states are calculated without spin–orbit coupling, which would split Au 5d."], "caution": "Some of these results are doubtful; see the notes after them.", "values": {"filled_shells": {"Au 5d": {"electrons_per_atom": 9.8, "centre_eV": -4.96, "lower_mark_eV": -5.3, "upper_mark_eV": -4.7}}, "states_at_the_fermi_level_per_eV_per_atom": 0.55, "mean_states_per_eV_per_atom_in_ranges_from_the_fermi_level": {"−1.5 to 0 eV": 0.35, "−0.3 to 0 eV": 0.52, "0 to 0.3 eV": 0.57, "0 to 1.5 eV": 0.54}, "shares_at_the_fermi_level_percent": {"Ca 3d": 36, "Au 5d": 2, "the rest": 62}, "states_at_the_fermi_level_per_eV_per_atom_of_its_element": {"Ca 3d": 0.59, "Au 5d": 0.041}}, "structure": {"origin_choice": 2, "cell": {"a": 4.339, "c": 7.628}, "sites": [["Ca", "2c", 0.25, 0.25, 0.355], ["Mg", "2a", 0.75, 0.25, 0], ["Au", "2c", 0.25, 0.25, 0.7692]], "relaxed_in": "r²SCAN", "starting_structure": "a calculated one from the Alexandria database"}, "ground_state": {"method": "r²SCAN", "program": "our DFT code", "energy_above_hull_meV_per_atom": 26, "magnetic_order": "none"}, "notes_on_the_results": {"notes": ["Within 1.5 eV of the Fermi level the density of states, per eV and atom and averaged over about 0.1 eV, is highest (0.64) at +0.95 eV. Within 1.5 eV of the Fermi level it is lowest (0.22) at −1.05 eV.", "The rest of the states lies in shells that aren't named, such as most elements' outer s, or in no orbital, as between the atoms. At the Fermi level it is so large that the named shells are a poor description. Most metals' empty p shells aren't projected on, so their neighbours' counts and shares take in part of that weight.", "The remaining notes are on the crystal's structure and ground state.", "The crystal lies 26 meV per atom above another structure of this formula, one from OQMD in space group Pnma."]}, "run_times": {"this_property": ["Our DFT code, r²SCAN single point with density of states, 2 runs (6 atoms, 320 k-points, 2,025-point k-mesh for the density of states): 20 to 21 s each on 4 vCPUs (AMD EPYC).", "Of these, the runs added for the analysis of the shells (methods run: r²SCAN) used 80 vCPU-seconds.", "Of these, the runs added for the analysis of the Fermi level (methods run: r²SCAN) used 84 vCPU-seconds.", "A calculation may also rest on runs that weren't added for it."]}}